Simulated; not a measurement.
{"formula": "Fe2Al", "space_group": "I4/mmm", "property": "electric field gradients and quadrupole couplings", "method": {"name": "r²SCAN", "program": "dft", "known_error": "In our tests on 74 crystals, none a known magnet or with a U, 83 quadrupole couplings lay typically 10% from the measured ones, but small ones can be far off, and in four salts with nearly degenerate d orbitals Fe's Mössbauer splittings were mostly 1.6 to 3 times too large."}, "notes": ["The gradients are for atoms at rest. Vzz is the tensor's principal value of largest size. A coupling is the size of eQVzz/h, for the isotope's tabulated quadrupole moment Q (Stone, IAEA, INDC(NDS)-0833, 2021).", "The gradients are those of the magnetic state, whose order, uneven filling of the orbitals or slight distortion can give a site a gradient or an asymmetry that the structure's symmetry forbids. Where it makes a site's atoms differ, the largest is given. An NQR line leaves out the hyperfine field of that order, which would split it.", "The remaining notes are on the crystal's structure and ground state.", "r²SCAN puts the magnetic metals Cr, Fe and Co too low in energy beside many of their compounds, so one that has been made can seem unstable, most of all where that element is among its competing phases.", "r²SCAN can give a metal moments that are too large, or that the real one lacks, and can choose the wrong order."], "caution": "Some of these results are doubtful; see the notes after them.", "structure": {"cell": {"a": 3.019, "c": 8.164}, "sites": [["Fe", "4e", 0, 0, 0.3253], ["Al", "2a", 0, 0, 0]], "relaxed_in": "r²SCAN", "starting_structure": "a calculated one from the Alexandria database"}, "values": {"sites": {"Fe": {"Vzz_1e21_V_per_m2": 0.54, "asymmetry": 0.0}, "Al": {"Vzz_1e21_V_per_m2": -1.14, "asymmetry": 0.0, "Vzz_axis": "along c (towards a neighbouring Fe)", "isotope": "27Al", "quadrupole_coupling_size_MHz": 4.04, "highest_NQR_line_MHz": 1.21}}}, "ground_state": {"method": "r²SCAN", "program": "dft", "energy_above_hull_meV_per_atom": 27, "magnetic_order": "ferromagnetic"}, "notes_on_the_results": {"notes": ["By Löwdin's projections, Al's p orbital along the axis of Vzz holds 0.97 electrons, and the two across it 0.86 each on average. These counts move charge from anions to cations, so they compare only between sites with like neighbours, and to about 0.03 electron. In our tests an imbalance of under 0.2 electron followed the gradient poorly.", "At Fe, a coarser mesh of k-points may change the gradient by up to a quarter, or by 0.04 × 10²¹ V/m² where it is small.", "The remaining notes are on the crystal's structure and ground state.", "The crystal lies 27 meV per atom above another structure of this formula, one from Alexandria in space group P-3m1."]}, "run_times": {"this_property": ["r²SCAN single point with electric field gradients, 2 runs (3 atoms, spin-polarised): 18 s (10,800 k-points) and 43 s (30,375 k-points) on 16 vCPUs (AMD EPYC).", "r²SCAN single point (3 atoms, 6,561 k-points, spin-polarised): 49 s on 4 vCPUs (AMD EPYC).", "Together these used 20 vCPU-minutes."]}}